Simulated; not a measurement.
{"formula": "Dy4O4(BO3)Cl", "space_group": "P2_1/c", "property": "refractive index and optical absorption", "method": {"name": "r²SCAN by independent particles, moved to HSE06's gap, without excitons, local fields, phonons or spin–orbit coupling", "program": "our DFT code", "known_error": "We have no test with 4f electrons held in the core, and in our tests on 54 other crystals with direct gaps over 1.2 eV, it missed the refractive index measured below the gap by 3% on average."}, "notes": ["The 4f electrons of Dy are held in the core, so every transition from or to them is missing, and the real crystal can absorb light below these onsets.", "The onsets share the error of HSE06's gap. In our tests on 19 crystals other than halides to which it gave over 6 eV, HSE06 missed the measured gap, mostly an edge of absorption, by 0.65 eV on average, and was usually too narrow.", "The remaining notes are on the crystal's structure and ground state.", "Dy is calculated as trivalent, with its 4f electrons held in the core, so their moment and levels are left out. Its PAW file is pslibrary's, regenerated with an added f projector that was set by agreement with VASP.", "The gap in r²SCAN is usually too narrow, but the 4f levels that are left out, above all Pr's and Tb's, can really lie inside a wide gap, and make the real one narrower still."], "values": {"refractive_index_at_long_wavelengths": 1.87, "electronic_permittivity": 3.5, "refractive_index_at_589_nm": 1.9, "refractive_index_at_589_nm_by_polarisation": {"at 8° from a": 1.86, "along b": 1.91, "nearly perpendicular to the ab plane": 1.91}, "birefringence_at_long_wavelengths": 0.046, "birefringence_at_589_nm": 0.049, "abbe_number": 53, "onset_of_direct_absorption_at_1_per_μm_eV": 6.58, "onset_above_band_gap_eV": 0.18, "onset_of_direct_absorption_at_10_per_μm_eV": 7.15, "direct_absorption_at_589_nm_per_μm": 0, "efficiency_of_an_ideal_solar_cell_0.5_μm_thick_by_direct_absorption_percent": 0.0}, "structure": {"cell": {"a": 8.575, "b": 8.002, "c": 12.219, "beta": 120.12}, "sites": [["Dy", "4e", 0.0711, 0.1396, 0.4202], ["Dy", "4e", 0.0754, 0.6172, 0.4087], ["Dy", "4e", 0.2977, 0.1244, 0.7793], ["Dy", "4e", 0.3193, 0.6141, 0.7801], ["B", "4e", 0.3686, 0.1314, 0.0866], ["O", "4e", 0.0395, 0.1222, 0.5971], ["O", "4e", 0.0738, 0.6212, 0.5928], ["O", "4e", 0.1796, 0.1175, 0.2826], ["O", "4e", 0.19, 0.6376, 0.2738], ["O", "4e", 0.2743, 0.1104, 0.9575], ["O", "4e", 0.3835, 0.2099, 0.6332], ["O", "4e", 0.4364, 0.502, 0.6662], ["Cl", "4e", 0.3836, 0.6515, 0.0328]], "relaxed_in": "r²SCAN", "starting_structure": "a calculated one from the Materials Project"}, "ground_state": {"method": "r²SCAN", "program": "our DFT code", "energy_above_hull_meV_per_atom": 0, "magnetic_order_without_4f_moments": "none"}, "notes_on_the_results": {"notes": ["Every transition is moved up by 1.08 eV, which makes the least direct gap 6.44 eV, as in HSE06. The band gap in HSE06 is 6.40 eV, and without phonons nothing is absorbed between the two.", "The transition across r²SCAN's least direct gap, at Γ, is forbidden or nearly so: its Kane energy 2|p|²/m is under 0.01 eV. The first transition at that point whose mean Kane energy is 1 eV or more lies 0.53 eV higher.", "Some polarisation reaches 1 per μm at 6.55 eV, and at 6.80 eV all of them do, a spread of 0.25 eV. The first polarisation lies along b and the last at 17° from a, 90° apart.", "Up to 13 eV, the mean ε₂, smoothed by 0.1 eV, has a peak of 6.0 at 10.2 eV."]}, "run_times": {"this_property": ["Our DFT code, HSE06 single point with band energies (52 atoms, 8 k-points, bands at 6 k-points): 7.1 min on 32 vCPUs (AMD EPYC).", "Our DFT code, r²SCAN single point with independent-particle optics (52 atoms, 24 k-points, 427 bands, k·p interpolation between the k-points): 2.0 min on 16 vCPUs (AMD EPYC).", "Our DFT code, r²SCAN single point with independent-particle optics (52 atoms, 24 k-points, 1 k-point for the optics, 177 empty bands): 52 s on 16 vCPUs (AMD EPYC).", "Together these used 4.5 vCPU-hours."]}}